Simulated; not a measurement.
{"formula": "SrGa2Ge2O8", "space_group": "P2_1/c", "property": "point defect", "of": {"defect": "Si on Ga's site", "site": ["Ga", "4e", 0.069, 0.6934, 0.0532]}, "method": {"name": "HSE06 supercell at one k-point, with the atoms held where r²SCAN left them after a search in PBEsol, and corrected for its size", "program": "VASP 6.6.1, with our DFT code for the band gap and the permittivities, and pydefect 0.10.1 for the correction", "known_error": "Twenty donors' levels were 0.13 eV from measured ones on average, but the eight deeper than 0.1 eV were 0.3 off and the worst 1.2."}, "notes": ["Charges from +1 to −1 were calculated, in a supercell of 104 atoms whose images lie 12.5 Å apart. There, at one mean-value k-point, away from Γ, VASP relaxed twelve defect structures with PBEsol, and then, with r²SCAN, the best at each charge that the defect held. A relaxation stops, often at its first step in the second functional, once it is predicted to gain under 4 meV more in the first or 8 meV in the second, and that gain is counted. One that runs out of steps may have up to 50 meV left. The size correction (after Kumagai and Oba) uses a static permittivity of 7.0 to 7.6 by axis. Of two sites it is on the one that is lowest at a charge of +1, by 0.00 eV in PBEsol. Its other charges were started only there, and on another site its levels may differ.", "Only the nearest neighbours are listed, so longer bonds may be left out.", "The remaining notes are on the crystal's structure and ground state.", "The gap in r²SCAN is typically 20 to 30% too narrow, by our tests."], "caution": "Some of these results are doubtful; see the notes after them.", "structure": {"cell": {"a": 8.592, "b": 9.694, "c": 9.214, "beta": 90.51}, "sites": [["Sr", "4e", 0.2499, 0.0869, 0.1152], ["Ga", "4e", 0.069, 0.6934, 0.0532], ["Ga", "4e", 0.4329, 0.0762, 0.7348], ["Ge", "4e", 0.0618, 0.0799, 0.7428], ["Ge", "4e", 0.4411, 0.6986, 0.0575], ["O", "4e", 0.0166, 0.0789, 0.3089], ["O", "4e", 0.0666, 0.6271, 0.6183], ["O", "4e", 0.0697, 0.1976, 0.6001], ["O", "4e", 0.2448, 0.075, 0.8292], ["O", "4e", 0.2614, 0.6348, 0.0022], ["O", "4e", 0.4243, 0.1981, 0.5843], ["O", "4e", 0.433, 0.6296, 0.6174], ["O", "4e", 0.4809, 0.0917, 0.3055]], "relaxed_in": "r²SCAN", "starting_structure": "a measured one from the Crystallography Open Database"}, "values": {"host_band_gap_eV": 5.15, "stable_charges": null, "transition_levels": [{"charges": "+1/-1", "above_valence_band_eV": null, "below_conduction_band_eV": null}]}, "ground_state": {"method": "r²SCAN", "program": "our DFT code", "energy_above_hull_meV_per_atom": 0, "magnetic_order": "none"}, "notes_on_the_results": {"notes": ["VASP then ran HSE06 on three of the defect's structures and on the perfect cell, with the atoms held. Those are the states that were stable in r²SCAN or might become so, and the hybrid hasn't tested any other charge. The valence-band top is the perfect cell's highest level, moved by r²SCAN's step from its k-point to the true top, and the gap of 5.1 eV is HSE06's by our DFT code.", "As the Fermi level rises through the gap, the defect's charge seems to go from +1 to −1. (+1/−1) isn't settled: at a charge of 0, the study in r²SCAN, with self-interaction taken out, traps its electron, and the hybrid binds it less than that study does, and by under 0.6 eV if at all, on a structure from that study. Whatever that state's energy, the charges +1 and −1 cross 4.98 eV above the valence-band top and 0.17 eV below the conduction-band bottom, so the donor level is at least that deep. The charge of −1 may not be stable at all, since the state at a charge of 0 may lie lower.", "Counting from the valence-band top, the study from r²SCAN's energies, in the same gap, has (+1/0) at 4.70 eV; (0/−1) unsettled at 4.97 eV. That study's energy at a charge of 0 isn't plain r²SCAN's, whose self-interaction tends to spread a carrier. The trapped electron's energy is taken from its orbital, as calculated in the same structure without that carrier. Not all of that study's levels are settled.", "At a charge of +1, it has 4 O at 1.63 Å, where Ga had 4 O at 1.81 to 1.85 Å. At a charge of −1, it has 4 O at 1.64 Å, where Ga had 4 O at 1.81 to 1.85 Å, and lies 0.4 Å off the site, and one O atom has moved 1.2 Å off its site.", "With self-interaction taken out, the study in r²SCAN traps an electron 0.45 eV from the conduction-band bottom, at a charge of 0. Methods can differ by half an eV or more on such a carrier, even on one structure.", "At a charge of −1 the extra electrons spread widely from each of the search's usual starting structures that settled in PBEsol, whose conduction band lies too low. So four distorted starting structures were relaxed again at a k-point where that band lies 0.53 eV higher. The lowest structure that kept those electrons localised was relaxed in r²SCAN at the usual k-point, and kept them there too.", "These further numbers aren't settled. A state at a charge of 0 isn't counted, since a carrier is bound less than in r²SCAN with its self-interaction taken out. If it is counted, then by HSE06's own states, at +1, 0 and −1, (+1/0) lies 0.40 eV inside the conduction band.", "HSE06 often makes so wide a gap too narrow, by a few tenths of an eV or, in the widest, by over 2 eV, so levels may lie further from one edge or both than is given, and one just inside the true gap may be missed."]}, "run_times": {"this_property": ["Our DFT code, r²SCAN single point (52 atoms, 16 k-points): 18 s on 16 vCPUs (AMD EPYC).", "Our DFT code, HSE06 single point (52 atoms, 8 k-points): 2.4 min on 32 vCPUs (AMD EPYC).", "Our DFT code, r²SCAN single point with band energies (52 atoms, 36 k-points, bands at 4 k-points): 25 s on 16 vCPUs (AMD EPYC).", "Our DFT code, r²SCAN DFPT Γ-point phonons, permittivity and Born charges with their ground state (52 atoms, 16 k-points, further k-points of its own for the field's response): 5.2 min on 16 vCPUs (AMD EPYC).", "pydefect, finite-size charge corrections, 20 runs: 1 to 3 s each on 4 vCPUs (AMD EPYC), summing to 40 s.", "Its runs, timed or not, include those on the perfect crystal, and the semilocal search for the defect's structures."]}}